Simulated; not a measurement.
{"formula": "MgAl2O4", "space_group": "Fd-3m", "property": "electric field gradients and quadrupole couplings", "method": {"name": "r²SCAN", "program": "dft", "known_error": "In our tests on 74 crystals, 83 quadrupole couplings of various elements lay typically 10% from the measured ones, and within 25% four times in five, though small ones can be far off."}, "notes": ["The gradients are for atoms at rest. Vzz is the tensor's principal value of largest size. A coupling is the size of eQVzz/h, for the isotope's tabulated quadrupole moment Q (Stone, IAEA, INDC(NDS)-0833, 2021).", "The remaining notes are on the crystal's structure and ground state.", "The gap in r²SCAN is typically 20 to 30% too narrow, by our tests."], "structure": {"origin_choice": 2, "cell": {"a": 8.084}, "sites": [["Mg", "8a", 0.125, 0.125, 0.125], ["Al", "16d", 0.5, 0.5, 0.5], ["O", "32e", 0.2636, 0.2636, 0.2636]], "relaxed_in": "r²SCAN", "starting_structure": "a measured one from the Crystallography Open Database"}, "values": {"sites": {"Mg": {"Vzz_1e21_V_per_m2": 0.0}, "Al": {"Vzz_1e21_V_per_m2": -0.9, "asymmetry": 0.0, "Vzz_axis": "along ⟨111⟩", "isotope": "27Al", "quadrupole_coupling_size_MHz": 3.2, "highest_NQR_line_MHz": 0.961}, "O": {"Vzz_1e21_V_per_m2": -1.64, "asymmetry": 0.0, "isotope": "17O", "quadrupole_coupling_size_MHz": 1.01, "highest_NQR_line_MHz": 0.304}}}, "ground_state": {"method": "r²SCAN", "program": "dft", "energy_above_hull_meV_per_atom": 0, "magnetic_order": "none"}, "notes_on_the_results": {"notes": ["By Löwdin's projections, Al's p orbital along the axis of Vzz holds 0.42 electrons, and the two across it 0.44 each on average. These counts move charge from anions to cations, so they compare only between sites with like neighbours, and to about 0.03 electron. So small an imbalance says little about the gradient."]}, "run_times": {"this_property": ["r²SCAN single point with electric field gradients (14 atoms, 7×7×7 k-mesh): 2 s on 4 vCPUs (AMD EPYC).", "r²SCAN single point (14 atoms, 7×7×7 k-mesh): 3 s on 4 vCPUs (AMD EPYC).", "Together these used 20 vCPU-seconds."]}}